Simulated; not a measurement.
{"formula": "Y2HfO5", "space_group": "Cmcm", "property": "band gap", "method": {"name": "HSE06, without phonons or spin–orbit coupling, but for the values that name the coupling", "program": "dft"}, "notes": ["HSE06's band edges were sought on its k-mesh, at points where the ground state's bands lie at or near their edges, and where its own levels pointed to a narrower gap. So a place that symmetry doesn't fix is usually taken from those bands, and is only rough.", "The change that spin–orbit coupling makes to the gap is from HSE06 made self-consistent with it.", "Coordinates of k are in the reciprocal axes of the conventional cell."], "caution": "The crystal's structure or ground state is in some doubt; see the notes after the results.", "values": {"band_gap_eV": 5.79, "gap_type": "indirect", "valence_top_at": "near k = (0.33, 0, 0)", "conduction_bottom_at": "Γ", "least_direct_gap_eV": 5.94, "least_direct_gap_at": "Γ", "band_gap_with_spin_orbit_eV": 5.79, "least_direct_gap_with_spin_orbit_eV": 5.91}, "structure": {"cell": {"a": 4.09, "b": 11.188, "c": 10.835}, "sites": [["Y", "8f", 0, 0.1395, 0.0662], ["Hf", "4c", 0, 0.8231, 0.25], ["O", "4c", 0, 0.2653, 0.25], ["O", "8f", 0, 0.0486, 0.6191], ["O", "8f", 0, 0.2909, 0.5875]], "relaxed_in": "r²SCAN", "starting_structure": "a calculated one from the Materials Project"}, "ground_state": {"method": "r²SCAN", "program": "dft", "energy_above_hull_meV_per_atom": 50, "band_gap_eV": 4.74, "band_gap_with_spin_orbit_eV": 4.74, "magnetic_order": "none"}, "notes_on_the_results": {"notes": ["The remaining notes are on the crystal's structure and ground state.", "Another structure of this formula, one from the Materials Project in space group Pnma, lies 18 meV per atom below the crystal."], "on_the_method": {"known_error": "In our tests on crystals other than halides to which it gave 4 to 6 eV, HSE06 missed 14 measured band gaps by 0.4 eV on average, nearly always too narrow, and 28 edges of absorption by as much, either way."}}, "run_times": {"this_property": ["HSE06 single point (16 atoms, 24 k-points): 34 s on 16 vCPUs (AMD EPYC).", "HSE06+SOC single point (16 atoms, 24 k-points): 4.4 min on 16 vCPUs (AMD EPYC).", "Together these used 80 vCPU-minutes."]}}